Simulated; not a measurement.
{"formula": "MoFe4Pt5", "space_group": "P4/mmm", "property": "altermagnetism and spin splitting", "method": {"name": "r²SCAN", "program": "dft", "known_error": "Its classing of a given order agreed with a second analysis for all 137 antiferromagnets in our tests, so it is as sure as the calculated order and structure."}, "notes": ["These values belong to the calculated collinear order, which may well not be the real one, and another order would have others.", "In the calculated order, spins are parallel out to 7.72 Å, and opposed in all of the Fe1–Fe1 pairs at 7.82 Å and in none of the Fe1–Fe2 pairs at 7.94 Å. An element's sites are numbered as they come in the structure. The real crystal's pattern can be another.", "The values leave out spin–orbit coupling.", "The remaining notes are on the crystal's structure and ground state.", "r²SCAN puts the magnetic metals Cr, Fe and Co too low in energy beside many of their compounds, so one that has been made can seem unstable, most of all where that element is among its competing phases.", "r²SCAN can give a metal moments that are too large, or that the real one lacks, and can choose the wrong order."], "caution": "The crystal's structure or ground state is in some doubt; see the notes after the results.", "structure": {"cell": {"a": 2.73, "c": 18.994}, "sites": [["Mo", "1a", 0, 0, 0], ["Fe", "2g", 0, 0, 0.2058], ["Fe", "2g", 0, 0, 0.4019], ["Pt", "1d", 0.5, 0.5, 0.5], ["Pt", "2h", 0.5, 0.5, 0.1048], ["Pt", "2h", 0.5, 0.5, 0.3037]], "relaxed_in": "r²SCAN", "starting_structure": "a calculated one from the Alexandria database"}, "values": {"is_altermagnet": false, "largest_spin_moment_within_a_sphere_μB": 3.29}, "ground_state": {"method": "r²SCAN", "program": "dft", "energy_above_hull_meV_per_atom": 9, "magnetic_order": "antiferromagnetic", "kind_of_order_is_decided_in_this_method": false}, "notes_on_the_results": {"notes": ["It isn't an altermagnet, since a translation takes one spin's atoms to the other's, which makes the two spins' bands the same at every k-point. None of the orders that were searched is one.", "The remaining notes are on the crystal's structure and ground state.", "The magnetic order is undecided, since the lowest states are too close to rank with confidence."]}}